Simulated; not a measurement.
{"formula": "Li2GaAlS4", "space_group": "I-4", "property": "relaxed structure and formation energy", "method": {"name": "r²SCAN", "program": "dft", "known_error": "On compounds other than oxides and halides in our tests, it missed measured formation enthalpies by 0.06 eV per atom and volumes by 1.6% on average. Its competing phases and elements may have used any of our builds. Put on one zero, their energies agreed within 0.13 meV per atom in nine of ten, but about one magnetic run in fifty ended in another state."}, "notes": ["A learned potential took the relaxation's first steps, and DFT finished it. No distortion of lower symmetry was looked for, except any that an order of spins or orbitals brings, so the crystal may be unstable against one.", "The hull is built from a list of measured and predicted phases of these elements, in the same method. Most of those were relaxed by a learned potential and then loosely by DFT, which in a few left the potential's cell as it was.", "A label such as Li1 counts that element's sites, in the structure's order.", "Our list of phases has no other structure of this formula, so none was compared.", "The gap in r²SCAN is typically 20 to 30% too narrow, by our tests."], "values": {"formation_energy_eV_per_atom": -1.332, "energy_above_hull_meV_per_atom": 2, "cohesive_energy_eV_per_atom": 4.01, "band_gap_eV": 3.99, "gap_is_direct": true, "least_direct_gap_eV": 3.99, "density_g_per_cm3": 2.49, "volume_Å3_per_atom": 19.89, "magnetic_order": "none", "dimensions_of_bonding": 3, "is_polar": false, "nearest_neighbours_Å": {"Al–S": 2.26, "Ga–S": 2.28, "Li–S": 2.43}, "neighbours": {"Li1": "4 S at 2.44 Å [LiS₄ tetrahedron, angles 106 to 116°]", "Li2": "4 S at 2.43 Å [LiS₄ tetrahedron, angles 106 to 117°]", "Ga": "4 S at 2.28 Å [GaS₄ tetrahedron]", "Al": "4 S at 2.26 Å [AlS₄ tetrahedron]", "S": "1 Al at 2.26 Å, 1 Ga at 2.28 Å and 2 Li at 2.43 and 2.44 Å"}, "shortest_distances_of_other_pairs_Å": {"Li–Li": 3.78, "Li–Ga": 3.78, "Li–Al": 3.78, "Ga–Al": 3.78}, "lowest_mixture_of_other_formulas": [{"formula": "LiAlS2", "space_group": "Pna2_1", "share_of_atoms": 0.5, "formation_energy_eV_per_atom": -1.475, "structure_is_from": "the Materials Project"}, {"formula": "LiGaS2", "space_group": "Pna2_1", "share_of_atoms": 0.5, "formation_energy_eV_per_atom": -1.193, "structure_is_from": "the Materials Project"}], "energy_above_that_mixture_meV_per_atom": 2}, "structure": {"cell": {"a": 5.576, "c": 10.235}, "sites": [["Li", "2a", 0, 0, 0], ["Li", "2c", 0, 0.5, 0.25], ["Ga", "2b", 0, 0, 0.5], ["Al", "2d", 0, 0.5, 0.75], ["S", "8g", 0.2254, 0.2514, 0.6263]], "relaxed_in": "r²SCAN", "before_relaxation": {"source": "a calculated one from the Open Quantum Materials Database", "space_group": "I-4", "cell": {"a": 5.593, "c": 10.246}, "sites": [["Li", "2a", 0, 0, 0], ["Li", "2c", 0, 0.5, 0.25], ["Ga", "2b", 0, 0, 0.5], ["Al", "2d", 0, 0.5, 0.75], ["S", "8g", 0.2281, 0.252, 0.6266]]}}, "notes_on_the_results": {"notes": ["Through its 4 S, each Li shares corners with 4 Li (Li–S–Li 102°), 4 Ga and 4 Al. Through its 4 S, Ga shares corners with 8 Li and 4 Al. Through its 4 S, Al shares corners with 8 Li and 4 Ga.", "The formation energy is relative to bcc Li, α-Ga, fcc Al and orthorhombic S₈.", "No moments survive from a start with parallel spins.", "The band gap is direct, at Γ."]}, "run_times": {"relaxation_and_ground_state": ["The learned potential PET-MAD, first guess at the structure, which DFT may not use (8 atoms): 18 s on 4 vCPUs (AMD EPYC).", "r²SCAN single point, 2 runs (8 atoms): 14 s (4×4×4 k-mesh, spin-polarised) and 15 s (245 k-points) on 4 vCPUs (Intel Xeon).", "r²SCAN relaxation (8 atoms, 4×4×4 k-mesh, 5 steps): 11 s on 4 vCPUs (Intel Xeon).", "r²SCAN single point with band energies, 2 runs (8 atoms, 4×4×4 k-mesh): 9 s (bands at 3 k-points) and 22 s (bands at 80 k-points) on 4 vCPUs (Intel Xeon).", "Together these used 5.9 vCPU-minutes."]}}